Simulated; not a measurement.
{"material": "amorphous SiO₂/largely crystalline HfO₂ with an oxide layer of 75% Ge and 25% Mg", "family": "dipole layers between amorphous silica and largely crystalline hafnia", "design": {"dopant": "Mg", "codopant": "Ge", "share": 75}, "added_cations_1e14_per_cm2": {"Ge": 5.44, "Mg": 1.81}, "method": "Learned potentials made this structure. NEP89 quenched the two films, and PET-MAD relaxed them, and then, with every mass set to 25 u, melted the middle of the stack at 5000 K, held it at 3200 K for 4.5 ps, cooled it to 1400 K in 9 ps and then to 100 K, and relaxed it. r²SCAN at 500 eV (PAW, Γ point, dipole correction) then relaxed it for up to 12 steps, towards 0.12 eV/Å. Atoms tagged 0 stayed where the potentials put them, and those tagged 2 moved as one body. The undoped stacks' and crystalline oxides' values were calculated beforehand in the DFT code, with the same PAW files. A threshold shift is the vacuum step of a blank, which is the same stack with a layer of HfO₂, less this stack's.", "check_against_measurements": "This method missed its check: for six elements, differences between mean shifts were 0.32 V off, where 0.25 was allowed and predicting no change gives 0.44. That supports a large change's direction, and not its size. The other quantities are unchecked. No measured shift was compared for Ge.", "limits": "There is no silicon channel, gate metal or fixed charge, and the layer was put at the interface by hand. The potentials have no explicit long-range electrostatics. PET-MAD's energies favour large dipoles more than r²SCAN's do, so it probably exaggerates differences between layers. The slab's free faces can set its gap. The melt's height is fixed by an assumed volume for each oxide, which the added thickness mostly repeats.", "note": "This is one small glass. Its step scatters from glass to glass by 0.6 to 1.2 V, depending on the layer, so only the mean of many is a prediction. A state's shares are as the DFT code divides it among the atoms, and another division would give other shares.", "zero_of_the_shifts": "The blank only adds HfO₂ to HfO₂, which should shift nothing, yet its vacuum step lies 0.26 ± 0.05 V from that of the stack with no layer, for an unknown cause. So the zero of these shifts is unsure by about that much, and those from the blank were mostly more negative than the measured ones. This layer's mean shift is negative from the blank and positive from the stack with no layer, so the calculation doesn't show which way it moves a threshold.", "threshold_shift_of_all_cells_V": {"mean": -0.193, "standard_error": 0.07, "cells": 127, "mean_from_the_stack_with_no_layer": 0.063}, "r2SCAN": {"vacuum_step_hafnia_less_silica_eV": -0.857, "slab_gap_eV": 3.827, "highest_filled_state_shares": {"O": 0.96, "Si": 0.0, "Hf": 0.04, "Mg": 0.0, "Ge": 0.0}, "lowest_empty_state_shares": {"O": 0.59, "Si": 0.04, "Hf": 0.15, "Mg": 0.04, "Ge": 0.18}, "threshold_shift_V": -0.141, "largest_force_left_eV_per_angstrom": 0.074, "dopants": {"Ge": {"effective_coordination_number": 3.98, "oxygen_bond_angstrom": 1.755, "share_of_its_oxygens_on_Si": 0.42, "share_of_its_oxygens_on_Hf": 0.58}, "Mg": {"effective_coordination_number": 4.62, "oxygen_bond_angstrom": 2.082, "share_of_its_oxygens_on_Si": 0.2, "share_of_its_oxygens_on_Hf": 0.9}}, "Si_O_Si_bridges": 41, "oxygens_on_one_Si": 13, "O_O_bonds": 0}, "structure_from_the_learned_potentials": {"cell_angstrom": [10.5, 10.5, 29.0], "elements": "O O Si Si Si Si O Si O O O Si O O O O O O O O Si Si Si Si O O O O O O O Si O O O O O O Si O Si O O O Si Si Si Si O O Si Si Si O O O Si O O O O O O Si Si Si O O O O O O Hf O O O Hf O Hf O O Hf Hf O Hf O O O O Hf O Hf Hf O O O O O O O O O O O O O O O O Hf O O Hf Hf O Hf O O O O Hf Hf Hf O Hf Hf Hf Hf O O O O O O Hf O O O O Hf Hf O O Hf O O O O Mg Ge Ge Mg O Ge O O O Ge Ge O O O Ge O O O", "tags": "0100001111100111010100100100001000100110110110111110111110110001001100001121112222212221222111221122212121111112122221121212122112112221121121211111111111111111111111", "positions_angstrom": [[1.488, 1.186, 7.037], [3.424, 1.675, 9.358], [5.208, 3.607, 6.381], [2.001, 6.512, 8.602], [0.108, 1.765, 7.731], [2.524, 10.424, 6.811], [5.551, 4.364, 12.909], [8.388, 1.583, 12.967], [2.407, 3.766, 10.663], [3.197, 3.911, 14.26], [7.062, 2.297, 12.346], [10.142, 4.735, 8.031], [2.964, 9.984, 8.33], [10.495, 9.864, 10.989], [4.211, 10.441, 10.816], [8.922, 2.499, 14.284], [0.076, 7.246, 5.237], [9.655, 7.99, 12.909], [6.92, 10.474, 6.25], [6.973, 7.692, 13.514], [5.449, 0.636, 6.583], [6.545, 5.991, 6.523], [3.154, 5.141, 10.824], [3.738, 6.014, 6.246], [5.057, 3.62, 7.997], [6.406, 3.834, 10.286], [7.717, 6.801, 5.767], [5.443, 2.107, 5.904], [2.614, 6.814, 5.413], [1.752, 9.341, 5.879], [2.449, 6.678, 10.177], [5.653, 4.68, 9.061], [9.348, 0.839, 7.222], [1.266, 7.563, 7.606], [7.76, 7.248, 9.778], [9.539, 5.99, 7.211], [3.376, 6.123, 7.831], [5.35, 9.915, 13.22], [8.904, 6.244, 10.304], [9.103, 8.836, 6.352], [4.746, 4.375, 14.326], [0.136, 1.584, 9.367], [10.342, 3.314, 7.251], [9.586, 1.61, 11.863], [5.886, 3.236, 11.738], [9.23, 7.217, 6.167], [3.03, 2.222, 10.799], [9.951, 1.902, 15.428], [4.522, 5.319, 10.045], [9.196, 4.904, 9.395], [0.248, 0.991, 10.901], [4.172, 0.146, 9.208], [2.886, 7.381, 11.769], [7.089, 9.42, 11.096], [10.247, 7.217, 10.48], [1.62, 8.245, 12.132], [0.058, 8.368, 11.617], [7.96, 9.428, 8.447], [1.744, 1.413, 11.437], [8.067, 0.156, 13.632], [6.523, 4.466, 5.955], [3.907, 4.44, 5.818], [3.986, 0.092, 6.064], [7.044, 8.714, 9.585], [1.427, 7.761, 5.989], [8.323, 10.082, 7.02], [2.977, 5.826, 12.282], [4.356, 7.902, 11.832], [5.176, 6.732, 6.056], [1.083, 5.178, 8.642], [6.45, 5.825, 8.173], [5.37, 0.556, 8.203], [5.763, 9.946, 17.977], [0.67, 6.652, 17.617], [7.597, 4.333, 21.94], [3.984, 6.745, 17.608], [2.411, 0.403, 16.606], [9.325, 5.482, 20.065], [7.598, 8.114, 23.319], [0.602, 6.868, 21.738], [4.097, 4.339, 21.95], [5.848, 5.45, 22.224], [4.096, 8.117, 23.325], [9.562, 0.438, 20.07], [5.848, 0.206, 22.232], [0.598, 4.338, 21.95], [9.347, 1.568, 23.712], [7.685, 3.105, 19.077], [2.346, 1.573, 23.719], [4.097, 2.869, 23.343], [5.848, 1.57, 23.71], [7.775, 8.317, 19.7], [9.219, 1.995, 18.799], [1.692, 8.96, 15.877], [2.348, 9.265, 23.756], [2.347, 4.018, 23.763], [1.96, 8.141, 19.363], [0.754, 5.496, 15.032], [9.344, 4.013, 23.761], [0.6, 9.592, 21.94], [4.09, 1.62, 21.756], [3.733, 3.326, 19.621], [2.346, 6.823, 23.703], [7.665, 9.791, 18.436], [7.596, 1.616, 21.754], [8.884, 4.736, 17.088], [8.47, 5.735, 14.621], [5.829, 5.583, 19.969], [8.039, 7.013, 18.348], [7.629, 5.064, 18.814], [9.818, 8.298, 19.91], [4.085, 6.868, 21.739], [0.466, 6.614, 19.616], [0.599, 8.115, 23.324], [5.85, 9.261, 23.751], [2.348, 0.211, 22.237], [7.598, 9.588, 21.933], [0.422, 10.214, 17.665], [2.268, 5.544, 19.931], [4.096, 9.592, 21.94], [9.804, 6.226, 16.198], [0.597, 2.868, 23.344], [3.944, 1.415, 19.564], [9.349, 6.818, 23.691], [0.704, 9.783, 19.629], [9.347, 5.449, 22.223], [2.347, 5.455, 22.228], [4.307, 6.782, 19.639], [5.19, 1.573, 17.796], [5.85, 4.015, 23.762], [6.26, 0.332, 15.949], [2.348, 0.285, 20.173], [5.846, 6.821, 23.69], [0.599, 1.62, 21.757], [7.597, 2.866, 23.34], [0.873, 2.704, 15.469], [0.234, 3.182, 19.003], [9.346, 9.259, 23.749], [2.412, 1.766, 18.024], [6.726, 9.427, 14.442], [9.349, 0.205, 22.233], [3.647, 1.297, 15.369], [7.596, 6.862, 21.736], [2.097, 3.74, 18.668], [4.426, 2.505, 11.635], [5.612, 8.237, 19.325], [3.643, 9.775, 17.598], [5.549, 0.268, 19.933], [2.371, 7.874, 17.394], [0.002, 9.423, 16.075], [5.386, 6.613, 16.496], [7.528, 4.277, 15.681], [5.924, 8.274, 16.275], [5.183, 1.726, 16.043], [4.871, 5.851, 14.978], [6.373, 5.299, 17.095], [2.577, 4.405, 16.896], [1.836, 4.187, 15.352], [5.358, 9.337, 11.534], [9.29, 8.247, 15.855], [5.7, 3.269, 15.26], [9.142, 1.838, 16.804], [8.373, 6.764, 13.196], [5.436, 8.738, 9.412], [8.463, 5.719, 11.789], [0.053, 0.397, 15.098]]}, "structure_after_r2SCAN": {"cell_angstrom": [10.5, 10.5, 29.0], "elements": "O O Si Si Si Si O Si O O O Si O O O O O O O O Si Si Si Si O O O O O O O Si O O O O O O Si O Si O O O Si Si Si Si O O Si Si Si O O O Si O O O O O O Si Si Si O O O O O O Hf O O O Hf O Hf O O Hf Hf O Hf O O O O Hf O Hf Hf O O O O O O O O O O O O O O O O Hf O O Hf Hf O Hf O O O O Hf Hf Hf O Hf Hf Hf Hf O O O O O O Hf O O O O Hf Hf O O Hf O O O O Mg Ge Ge Mg O Ge O O O Ge Ge O O O Ge O O O", "tags": "0100001111100111010100100100001000100110110110111110111110110001001100001121112222212221222111221122212121111112122221121212122112112221121121211111111111111111111111", "positions_angstrom": [[1.488, 1.186, 7.037], [3.468, 1.689, 9.368], [5.208, 3.607, 6.381], [2.001, 6.512, 8.602], [0.108, 1.765, 7.731], [2.524, 10.424, 6.811], [5.752, 4.537, 12.757], [8.579, 1.783, 12.822], [2.447, 3.776, 10.694], [3.621, 4.223, 14.313], [7.174, 2.39, 12.279], [10.142, 4.735, 8.031], [2.964, 9.984, 8.33], [10.579, 9.937, 10.894], [4.254, 10.436, 10.813], [9.204, 2.794, 13.999], [0.076, 7.246, 5.237], [9.832, 8.094, 12.834], [6.92, 10.474, 6.25], [7.207, 7.812, 13.434], [5.449, 0.636, 6.583], [6.545, 5.991, 6.523], [3.179, 5.158, 10.844], [3.738, 6.014, 6.246], [5.057, 3.62, 7.997], [6.493, 3.852, 10.21], [7.717, 6.801, 5.767], [5.443, 2.107, 5.904], [2.614, 6.814, 5.413], [1.752, 9.341, 5.879], [2.502, 6.683, 10.162], [5.653, 4.68, 9.061], [9.348, 0.839, 7.222], [1.266, 7.563, 7.606], [7.795, 7.254, 9.793], [9.539, 5.99, 7.211], [3.376, 6.123, 7.831], [5.507, 9.996, 13.231], [8.975, 6.282, 10.288], [9.103, 8.836, 6.352], [5.175, 4.656, 14.269], [0.252, 1.631, 9.331], [10.342, 3.314, 7.251], [9.709, 1.776, 11.675], [5.998, 3.318, 11.68], [9.23, 7.217, 6.167], [3.124, 2.252, 10.815], [10.277, 2.293, 15.147], [4.55, 5.303, 10.073], [9.22, 4.923, 9.398], [0.375, 1.046, 10.843], [4.172, 0.146, 9.208], [2.974, 7.427, 11.729], [7.102, 9.458, 11.043], [10.32, 7.281, 10.394], [1.741, 8.358, 12.0], [0.172, 8.446, 11.508], [7.96, 9.428, 8.447], [1.855, 1.416, 11.446], [8.338, 0.339, 13.459], [6.523, 4.466, 5.955], [3.907, 4.44, 5.818], [3.986, 0.092, 6.064], [7.036, 8.697, 9.563], [1.427, 7.761, 5.989], [8.323, 10.082, 7.02], [3.01, 5.886, 12.281], [4.447, 7.927, 11.865], [5.176, 6.732, 6.056], [1.083, 5.178, 8.642], [6.45, 5.825, 8.173], [5.37, 0.556, 8.203], [6.358, 10.323, 17.804], [1.228, 7.163, 17.389], [8.299, 4.812, 21.722], [4.579, 7.099, 17.429], [2.986, 0.782, 16.438], [10.077, 5.905, 19.858], [8.3, 8.592, 23.101], [1.304, 7.346, 21.52], [4.8, 4.817, 21.732], [6.55, 5.928, 22.005], [4.798, 8.595, 23.107], [10.15, 0.821, 19.907], [6.55, 0.684, 22.014], [1.3, 4.816, 21.731], [10.049, 2.046, 23.494], [8.225, 3.495, 18.906], [3.049, 2.051, 23.501], [4.799, 3.347, 23.125], [6.55, 2.048, 23.491], [8.466, 8.806, 19.485], [9.594, 2.208, 18.523], [2.145, 9.449, 15.722], [3.05, 9.744, 23.538], [3.05, 4.496, 23.544], [2.555, 8.675, 19.076], [1.158, 5.93, 14.862], [10.046, 4.492, 23.543], [1.302, 10.07, 21.721], [4.792, 2.098, 21.538], [4.242, 3.789, 19.435], [3.048, 7.301, 23.485], [8.313, 10.298, 18.192], [8.298, 2.094, 21.536], [9.528, 5.135, 17.061], [8.842, 5.972, 14.645], [6.509, 6.016, 19.797], [8.724, 7.447, 18.176], [8.343, 5.46, 18.741], [10.483, 8.786, 19.717], [4.788, 7.346, 21.521], [1.149, 7.136, 19.39], [1.302, 8.594, 23.106], [6.552, 9.74, 23.533], [3.05, 0.69, 22.019], [8.3, 10.066, 21.715], [0.881, 10.809, 17.464], [2.904, 6.029, 19.721], [4.798, 10.071, 21.722], [10.25, 6.682, 16.108], [1.299, 3.347, 23.126], [4.611, 1.908, 19.361], [10.051, 7.296, 23.473], [1.355, 10.31, 19.427], [10.05, 5.927, 22.005], [3.049, 5.934, 22.01], [4.975, 7.159, 19.43], [5.794, 1.956, 17.582], [6.553, 4.493, 23.544], [6.747, 0.606, 15.749], [3.047, 0.742, 19.956], [6.548, 7.299, 23.472], [1.301, 2.098, 21.539], [8.3, 3.345, 23.122], [1.198, 3.096, 15.174], [0.683, 3.272, 18.76], [10.048, 9.737, 23.531], [3.04, 2.173, 17.828], [7.051, 9.593, 14.295], [10.051, 0.684, 22.014], [4.177, 1.638, 15.146], [8.298, 7.34, 21.518], [2.502, 4.053, 18.586], [4.532, 2.576, 11.618], [6.286, 8.638, 19.105], [4.255, 10.134, 17.323], [6.207, 0.699, 19.717], [2.973, 8.258, 17.128], [0.445, 9.892, 15.934], [5.996, 6.881, 16.35], [8.151, 4.403, 15.764], [6.52, 8.549, 16.132], [5.716, 2.026, 15.828], [5.368, 6.137, 14.875], [6.998, 5.629, 17.021], [2.779, 4.813, 16.838], [2.167, 4.582, 15.236], [5.416, 9.383, 11.578], [9.766, 8.681, 15.738], [6.21, 3.605, 15.154], [9.382, 2.44, 16.48], [8.594, 6.854, 13.163], [5.445, 8.69, 9.36], [8.636, 5.762, 11.797], [0.281, 0.769, 14.868]]}, "run_times": ["melt and quench of 2 cells with the learned potential PET-MAD, 64 runs (166 atoms): 1,960 to 6,501 s each on 4 vCPUs (AMD EPYC, Intel Xeon).", "r²SCAN relaxation, 128 runs (166 atoms): 92 to 930 s each on 16 vCPUs (AMD EPYC, Intel Xeon).", "HSE06 single point, 4 runs (166 atoms): 463 to 975 s each on 16 vCPUs (AMD EPYC, Intel Xeon)."]}